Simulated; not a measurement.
{"formula": "BiSCl", "space_group": "Pnma", "property": "an insulator's quasiparticle gap, as photoemission measures it", "method": {"name": "a repeat of G₀W₀, starting from the crystal as relaxed in r²SCAN+rVV10", "program": "VASP 6.6.1", "settings": {"start": "r²SCAN"}, "as_run": ["G₀W₀ was repeated only on a coarser k-mesh and with the smaller bases, with no estimate of the repeat's own error. The corrections for finer meshes and for the largest basis are our DFT code's in both results, and are unchecked."], "by_quantity": ["band gap, least direct gap: G₀W₀ from r²SCAN"], "the_first_calculation_in_general": "One step of many-body perturbation theory corrects a starting functional's band edges for screened exchange and correlation. Excitons, phonons and spin–orbit coupling, which usually lower absorption edges, are left out. Started from r²SCAN it averaged 0.1 eV above 24 simple solids' measured gaps, and started from HSE06 0.3, scattering by 0.2. From r²SCAN, shallow filled d levels left gaps too narrow, by 1.4 eV in CuCl and 0.5 in ZnO, probably partly because our basis is incomplete. Our DFT code calculates the quasiparticle levels. Our own scripts extrapolate them in plane waves and k-points, interpolate the corrections onto the crystal's denser bands, and for heavy atoms may estimate spin–orbit coupling from its effect in r²SCAN."}, "caution": "Some of these results are doubtful; see the notes after them.", "structure": {"cell": {"a": 7.815, "b": 3.99, "c": 9.898}, "sites": [["Bi", "4c", 0.1394, 0.25, 0.1342], ["S", "4c", 0.3225, 0.25, 0.451], ["Cl", "4c", 0.0175, 0.25, 0.6909]], "relaxed_in": "r²SCAN+rVV10", "starting_structure": "a measured one from the Crystallography Open Database"}, "values": {"band_gap_by_G₀W₀_from_r²SCAN_in_eV": 2.87, "least_direct_gap_by_G₀W₀_from_r²SCAN_in_eV": 2.96, "excess_of_the_least_direct_gap_over_the_band_gap_by_G₀W₀_from_r²SCAN_in_eV": 0.09}, "notes_on_the_results": {"notes": ["VASP repeated G₀W₀ from r²SCAN on the ground state's structure, with its own PAW files, on 2 k-points. A band edge lies off that mesh, so the two codes are taken to differ there as they do on it. VASP also repeated the runs that extrapolate the basis, up to a cutoff of 165 eV in the screening, on a coarse mesh. The corrections for finer meshes and higher cutoffs are our DFT code's.", "Band gap by G₀W₀: 2.87 eV with VASP's runs in place of those of our DFT code, against 2.83 from our DFT code alone. The least direct gap is 2.96 eV, against 2.91.", "G₀W₀ was repeated only on a coarser k-mesh and with the smaller bases, with no estimate of the repeat's own error. The corrections for finer meshes and for the largest basis are our DFT code's in both results, and are unchecked."]}, "run_times": {"this_calculation": ["VASP, G₀W₀@r²SCAN quasiparticle energies with their ground state, 2 runs (12 atoms, 2 k-points): 5.1 min (832 bands, 105 eV screening cutoff) and 6.9 min (768 bands, 100 eV screening cutoff) on 16 vCPUs.", "VASP, G₀W₀@r²SCAN quasiparticle energies with their ground state (12 atoms, 2 k-points, 1,560 bands, 165 eV screening cutoff): 5.8 min on 60 vCPUs (Intel Xeon).", "Together these used 8.9 vCPU-hours."]}}